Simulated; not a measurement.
{"formula": "Pb3O4", "space_group": "Pbam", "property": "infrared spectrum", "method": {"name": "r²SCAN, from the harmonic vibrations at Γ and the Born charges", "program": "dft", "known_error": "In our tests of r²SCAN on 200 measured infrared and Raman lines of 41 crystals, half of the frequencies were within 1.6% and nine in ten within 7%, soft ones worst, but no intensity was compared with a measurement."}, "notes": ["By symmetry, the optical modes are 6Ag + 6B1g + 3B2g + 3B3g, seen in Raman spectra alone; 3B1u + 7B2u + 7B3u, seen in infrared spectra alone; and 4Au, seen in neither.", "The lines are at their harmonic, transverse frequencies. Stability away from Γ wasn't calculated. Only some are described one by one, mostly the strongest. Intensities are areas, averaged over directions and for a mole of the formula as it's written. A relative one has the largest as 100, and is null where symmetry forbids the line. Brackets give the direction of the field that is absorbed. Only the main shares of the kinetic energy are given. A line with no motion named may still stretch bonds.", "The values leave out spin–orbit coupling.", "The remaining notes are on the crystal's structure and ground state.", "The gap in r²SCAN is typically 20 to 30% too narrow, by our tests."], "caution": "The crystal's structure or ground state is in some doubt; see the notes after the results.", "structure": {"cell": {"a": 6.952, "b": 9.948, "c": 3.449}, "sites": [["Pb", "2a", 0, 0, 0], ["Pb", "4h", 0.0071, 0.3099, 0.5], ["O", "4g", 0.1495, 0.1906, 0], ["O", "4h", 0.1559, 0.9078, 0.5]], "relaxed_in": "r²SCAN", "starting_structure": "a calculated one from the Materials Project"}, "values": {"infrared_active_lines": 17, "strongest_line_cm-1": 265, "its_intensity_km_per_mol": 2030, "total_intensity_km_per_mol": 5410, "highest_polar_longitudinal_frequency_cm-1": 518, "lines": [{"frequency_cm-1": 31, "symmetry": "Ag", "relative_intensity": null, "raman_active": true, "kinetic_energy": "Pb 98%"}, {"frequency_cm-1": 64, "symmetry": "B3u (∥ a)", "relative_intensity": 7, "raman_active": false, "kinetic_energy": "Pb 89%"}, {"frequency_cm-1": 155, "symmetry": "B2u (∥ b)", "relative_intensity": 5, "raman_active": false, "kinetic_energy": "Pb 86%"}, {"frequency_cm-1": 265, "symmetry": "B1u (∥ c)", "relative_intensity": 100, "raman_active": false, "kinetic_energy": "O 91%", "motion": "stretches Pb–O"}, {"frequency_cm-1": 278, "symmetry": "B2u (∥ b)", "relative_intensity": 62, "raman_active": false, "kinetic_energy": "O 82%, Pb 18%", "motion": "stretches Pb–O"}, {"frequency_cm-1": 294, "symmetry": "B3u (∥ a)", "relative_intensity": 38, "raman_active": false, "kinetic_energy": "O 84%, Pb 16%", "motion": "stretches Pb–O"}, {"frequency_cm-1": 301, "symmetry": "B3u (∥ a)", "relative_intensity": 15, "raman_active": false, "kinetic_energy": "O 95%"}, {"frequency_cm-1": 380, "symmetry": "B3u (∥ a)", "relative_intensity": 12, "raman_active": false, "kinetic_energy": "O 95%", "motion": "stretches Pb–O"}, {"frequency_cm-1": 462, "symmetry": "B2u (∥ b)", "relative_intensity": 19, "raman_active": false, "kinetic_energy": "O 96%", "motion": "stretches Pb–O"}, {"frequency_cm-1": 516, "symmetry": "B1g", "relative_intensity": null, "raman_active": true, "kinetic_energy": "O 98%", "motion": "stretches Pb–O"}], "all_absorbing_lines_cm-1": [46, 64, 68, 83, 90, 155, 155, 265, 278, 294, 301, 350, 372, 380, 383, 462, 498], "their_relative_intensities": [2, 7, 0, 0, 1, 0, 5, 100, 62, 38, 15, 3, 2, 12, 1, 19, 1]}, "ground_state": {"method": "r²SCAN", "program": "dft", "energy_above_hull_meV_per_atom": 35, "magnetic_order": "none"}, "notes_on_the_results": {"notes": ["The Born charges, as means over directions and each element's atoms, are 3.41 for Pb and −2.56 for O.", "The remaining notes are on the crystal's structure and ground state.", "The crystal lies 35 meV per atom above another structure of this formula, a measured one (COD 9012124) in space group P4_2/mbc."]}, "run_times": {"this_property": ["r²SCAN DFPT Γ-point phonons, permittivity and Born charges with their ground state (14 atoms, 60 k-points, 672-point k-mesh for the field's response in a reduced basis): 5.0 min on 16 vCPUs (AMD EPYC)."]}}